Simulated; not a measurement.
{"formula": "TaCoNiGa", "space_group": "F-43m", "property": "magnetic ground state among collinear orders", "method": {"name": "r²SCAN", "program": "dft", "known_error": "On metals of V to Ni other than oxides and halides in our tests, it told rightly whether a magnet has a net moment or is an antiferromagnet in 82 of 96, made strong magnets' net moments 14% too large on average, and gave moments to 13 of 22 that have no magnetic order. Its competing phases and elements may have used any of our builds. Put on one zero, their energies agreed within 0.13 meV per atom in nine of ten, but about one magnetic run in fifty ended in another state."}, "notes": ["The moments are spins alone, and a site's is that within a sphere whose radius is about 0.4 of its atom's shortest bond.", "The values with spin–orbit coupling rest on a further run, with no atom moved and the spins started along c. All the others leave it out.", "r²SCAN puts the magnetic metals Cr, Fe and Co too low in energy beside many of their compounds, so one that has been made can seem unstable, most of all where that element is among its competing phases.", "Plain r²SCAN's moments in the antiferromagnetic metals that we tested were about right where the measured ones are large, but 1 to 2 μB too high where those are about 2 μB or less. Plain r²SCAN also gives moments, small or large, to many metals that have no magnetic order."], "caution": "Some of these results are doubtful; see the notes after them.", "structure": {"cell": {"a": 5.933}, "sites": [["Ta", "4a", 0, 0, 0], ["Co", "4c", 0.25, 0.25, 0.25], ["Ni", "4d", 0.75, 0.75, 0.75], ["Ga", "4b", 0.5, 0.5, 0.5]], "relaxed_in": "r²SCAN", "starting_structure": "a calculated one from the Open Quantum Materials Database"}, "values": {"magnetic_order": "antiferromagnetic", "kind_of_order_is_decided_in_this_method": true, "net_moment_μB_per_formula_unit": 0.0, "site_moments_μB": {"Co": [1.35, -1.35], "Ni": [0.14, -0.14]}, "with_spin_orbit": {"sizes_of_spin_moments_μB": {"Co": 1.34}}, "without_it_on_the_same_k_points": {"sizes_of_spin_moments_μB": {"Co": 1.35}}, "list_of_orders": [{"order": "the ground state's order (spins opposed in half of the Co–Co pairs at 4.20 Å and all at 5.93 Å)", "energy_meV_per_magnetic_atom": -52}, {"order": "spins opposed in 2/3 of the Co–Co pairs at 4.20 Å and 1/3 at 5.93 Å", "energy_meV_per_magnetic_atom": -10.7}, {"order": "spins opposed in 2/3 of the Co–Co pairs at 4.20 Å and none at 5.93 Å", "energy_meV_per_magnetic_atom": -4.7}, {"order": "parallel spins", "energy_meV_per_magnetic_atom": 0}]}, "ground_state": {"method": "r²SCAN", "program": "dft", "energy_above_hull_meV_per_atom": 69}, "notes_on_the_results": {"notes": ["By their coarse meshes of k-points, the list's energies can be several meV off.", "Spins are opposed in half of the Co–Co pairs at 4.20 Å and in all at 5.93 Å. The spins form alternating (111) layers, 3.4 Å apart.", "This is the lowest state found from five collinear starts. The list's distances and energies, per Co, are from rougher runs with fewer k-points, on the structure relaxed from parallel spins. With the two compared states relaxed and with the full k-points, this state lies 51 meV per Co below parallel spins. The list leaves out the state without moments, which lies at +169.", "In its magnetic order, a distortion strains the crystal by up to 0.5% and shifts atoms by up to 0.03 Å, which is averaged out in the structure that is given."]}}